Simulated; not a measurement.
{"subject": "Diffusion of one W adatom at a B step (with a triangular microfacet) of Pd(111)", "series": ["Adatoms at a B step (with a triangular microfacet) of Pd(111), in which the adatom changes", "W adatoms at a B step (with a triangular microfacet) of metals' close-packed faces, in which the substrate's metal changes"], "substrate": "The cell has Pd₉₆ and one adatom, in 10.96 × 12.85 Å at 90°, and is 24.9 Å high. It was cut from the fcc crystal (a = 3.875 Å in PBEsol), with close-packed rows along x, and its lowest 48 atoms are held. The slab is the vicinal (3 3 2) face, whose straight steps have no kinks and lie only five or six rows apart. The clean slab was relaxed in each semilocal method, also from one random shake, which found nothing lower by over 0.02 eV. No other reconstruction was tried, whatever the real face does.", "method": {"PBEsol": "Plane-wave PAW in the DFT code, with a cutoff of 420 eV (the middle of a smooth one), 3 × 3 k-points centred on Γ, Gaussian smearing of 0.15 eV extrapolated to zero, and a dipole correction. Sites and saddles were run without spin, unless a test of each found a lower magnetic state. Each site and saddle is converged to 0.03 eV/Å on DFT's own forces, and each saddle's DFT curvature along its path is negative or nearly zero, unless a doubt says otherwise. Forces had an SCF tolerance of 1e-6 eV an atom, which is looser than the default. Each energy had the default, and the program's search for lower electronic states. In a magnetic slab that search keeps the order of the slab's moments.", "r²SCAN+rVV10": "Converged in the same way at its own lattice constant (+0.4%), with a cutoff of 450 eV. Its points began at PBEsol's, and it had no search of its own for other sites or paths.", "RPBE": "Converged in the same way at its own lattice constant (+2.7%), with a cutoff of 420 eV. Its points began at PBEsol's, and it had no search of its own for other sites or paths.", "search": "The learned potential PET-MAD-S v1.6.0 and then PET-OMAD-S v1.0.0, corrected to this case's 10 PBEsol points, proposed the structures. From 18 unlike places it found 1 site and traced 2 paths between sites. Exchange with the surface's atoms isn't covered. Every energy here is DFT's, but which sites a saddle joins, and the stability of each point in other directions, rest on that corrected potential.", "left_out": "The energies have no zero-point or thermal part, and no spin–orbit coupling. The cell is neutral, and the surface has no defects but those named."}, "known_errors": ["Against 5 measured barriers along steps, r²SCAN+rVV10's median error is 35% (0.27 eV), and against 10 measured Ehrlich–Schwoebel barriers it is 0.15 eV (120% of their mean size), with 0.68 eV the worst. PBEsol's are 39% and 136%, and RPBE's 30% and 98%. Always guessing the median measured value would err by 18% and 0.05 eV (44%), so both miss our marks. It was noticed afterwards that one measured descent probably counts from a trap at the step's brink. Counted so, r²SCAN+rVV10's median error falls to 0.10 eV (85%), which still misses. Real steps have kinks, at which descent can be easier. On flat faces, mostly of metals, r²SCAN+rVV10's barriers have a median error of 26% against 87 measurements, which misses our mark of 20%.", "Against 26 measured adsorption energies of metal atoms, nearly all on metals, r²SCAN+rVV10's median error is 26% (0.53 eV; always guessing the measured median gives 15%), and it binds too strongly in 21. That misses our mark of 10%.", "A harder search from other starts, begun on another potential, was made for 7 random cases of this sort (1 slower one had not ended, and may do worse). It changed none of 27 barriers by over 0.03 eV, and 1 more had a value in only one of the searches. Rearranged structures are only met by chance, and it met one over 0.1 eV below the usual search's lowest in none of those cases.", "In 4 random cases at steps, one more layer with a finer k-mesh and more vacuum changed barriers by a mean of 0.02 eV (4% of their mean size) and at most 0.05 eV, and adsorption energies by a mean of 0.01 eV (1% or less of their mean size) and at most 0.01 eV. It changed one case's Ehrlich–Schwoebel barriers by more, from +0.09 to -0.06 eV by a hop, and from -0.07 to -0.16 by exchange. Wider terraces weren't tried. "], "meanings": "An adsorption energy is from the clean slab and the free atom, and is negative where the atom binds. The terrace's hop runs along the step, between the first and second rows behind the edge's own. A barrier for descending counts from the lowest site at the brink, or from the terrace's if the brink has none. An Ehrlich–Schwoebel barrier is the descent's saddle less that of the terrace's hop. In an exchange the adatom takes the place of an atom of the edge, and pushes it out to the step's foot. Exchange on the terrace and along the foot isn't covered, though on some (100) faces it is the terrace's easier move.", "doubts": ["Some of these results are doubtful; see the notes after them."], "energies_eV": {"barrier for hopping along the step's foot": {"PBEsol": 0.323, "r²SCAN+rVV10": 0.327, "RPBE": 0.146}, "adsorption energy at the step's foot": {"PBEsol": -7.972, "r²SCAN+rVV10": -6.833, "RPBE": -6.303}, "adsorption energy in the rearranged structure": {"PBEsol": -9.561}}, "not_found": ["PBEsol has no barrier for hopping on the terrace, as its search found no stable site or no path for that.", "PBEsol has no barrier for descending by a hop, as the paths that were tried lead down into a rearranged structure."], "agreement_between_methods": ["The barrier for hopping along the step's foot spans 0.181 eV among these 3 methods, or 68% of their mean size.", "The adsorption energy at the step's foot spans 1.669 eV among these 3 methods, or 24% of their mean size.", "They agree on the sign of each energy that more than one of them gives."], "sites_and_saddles_in_PBEsol": {"site at the step's foot": {"nearest_neighbours_A": "1 Pd at 2.38, 2 Pd at 2.42, 2 Pd at 2.44", "distance_beyond_the_edge's_row_A": 2.23, "height_over_the_edge's_row_A": -0.28, "most_displaced_atom_of_the_slab": "Pd, by 0.26 Å", "adatom's_Bader_charge_e": 0.99, "adatom's_Hirshfeld_moment_muB": 0.0, "change_in_the_work_function_eV": -0.16, "atoms_around_the_adatom_A": "W 0.00 0.00 0.00; Pd 0.00 -0.96 -2.18; Pd -1.40 1.39 -1.39; Pd 1.40 1.39 -1.39; Pd -1.39 -2.00 -0.02; Pd 1.39 -2.00 -0.02; Pd 2.76 -0.87 -2.02; Pd -2.77 -0.87 -2.02; Pd 0.00 3.76 -1.18"}, "saddle along the step's foot": {"nearest_neighbours_A": "1 Pd at 2.31, 1 Pd at 2.34, 1 Pd at 2.42, 1 Pd at 2.44, 1 Pd at 2.52", "distance_beyond_the_edge's_row_A": 1.5, "height_over_the_edge's_row_A": -0.45, "most_displaced_atom_of_the_slab": "Pd, by 1.06 Å, with its neighbours 1 W at 2.34 Å", "adatom's_Bader_charge_e": 1.1, "adatom's_Hirshfeld_moment_muB": 0.0, "change_in_the_work_function_eV": -0.12, "adatom's_rough_share_of_the_motion_along_the_path": 0.43, "atoms_around_the_adatom_A": "W 0.00 0.00 0.00; Pd -1.16 -0.23 -1.99; Pd 0.52 -1.98 1.13; Pd 1.75 -0.22 -1.66; Pd 0.35 2.13 -1.13; Pd -2.12 -1.34 0.25; Pd 0.35 -2.54 -2.07; Pd -2.39 2.08 -1.25; Pd 3.06 -1.54 0.26; Pd 0.35 0.93 -3.83; Pd -1.00 -3.84 -0.11; Pd 3.11 2.12 -1.30; Pd -3.80 -0.21 -1.69; Pd -2.41 -2.61 -2.18"}, "rearranged structure": {"nearest_neighbours_A": "1 Pd at 2.37, 1 Pd at 2.49, 1 Pd at 2.55, 2 Pd at 2.58, 1 Pd at 2.59, 1 Pd at 2.63, 1 Pd at 2.64, 1 Pd at 2.74", "distance_beyond_the_edge's_row_A": -2.27, "height_over_the_edge's_row_A": -0.18, "most_displaced_atom_of_the_slab": "Pd, by 2.09 Å, with its neighbours 1 W at 2.37 Å", "adatom's_Bader_charge_e": 1.27, "adatom's_Hirshfeld_moment_muB": 0.0, "change_in_the_work_function_eV": -0.31, "atoms_around_the_adatom_A": "W 0.00 0.00 0.00; Pd -1.02 -0.48 2.08; Pd -0.10 -1.19 -2.19; Pd 1.30 1.21 -1.83; Pd -1.45 1.17 -1.78; Pd 2.56 -0.09 0.29; Pd 1.23 2.18 0.66; Pd 1.21 -2.34 -0.05; Pd -1.44 2.09 0.71; Pd -1.46 -2.32 -0.04; Pd -2.90 -0.09 0.25; Pd 2.64 -1.19 -2.20; Pd -0.11 3.56 -1.24; Pd -2.84 -1.20 -2.20"}}, "clean_surface": {"work_function_eV": {"PBEsol": 5.19, "r²SCAN+rVV10": 5.08, "RPBE": 4.87}, "largest_Hirshfeld_moment_of_an_atom_muB": {"PBEsol": 0.0, "r²SCAN+rVV10": 0.47, "RPBE": 0.37}}, "free_atom": {"moment_muB": {"PBEsol": 6.0, "r²SCAN+rVV10": 6.0, "RPBE": 6.0}, "note": "Each is that method's lowest state, while the real atom has 4 unpaired electrons (by ASE's table)."}, "notes_on_the_results": {"doubts": ["The search met a structure in which the atom has gone beneath the surface, or displaced or reacted with its atoms, and which is 1.59 eV lower in PBEsol. So any barriers are those of a metastable adatom, and the barrier to that structure, which wasn't calculated, may be lower.", "In PBEsol a path between sites leads down into a rearranged structure, on the corrected potential. It wasn't counted as a hop, so the atom may well sink or react before it hops, and no rates are given.", "For the site at the step's foot, saddle along the step's foot, rearranged structure and clean slab, the program warned in PBEsol that it couldn't rule out a lower magnetic state.", "The clean slab is magnetic in r²SCAN+rVV10 (up to 0.47 μB on an atom) and RPBE (up to 0.37 μB on an atom), but not in PBEsol. That magnetism may be an error of the functional, which its values then carry."]}, "run_times": ["r²SCAN+rVV10 relaxation of a bulk metal in the DFT code (1 atoms): 9 s on 8 vCPUs (AMD EPYC).", "r²SCAN+rVV10 relaxation of a clean slab (96 atoms): 2,330 s on 16 vCPUs (Intel Xeon).", "PBEsol relaxation of a bulk metal in the DFT code (1 atoms): 7 s on 8 vCPUs (AMD EPYC).", "PBEsol relaxation of a clean slab, 2 runs (96 atoms): 336 to 835 s each on 16 vCPUs (AMD EPYC, AMD EPYC 9755).", "search for sites and paths on the learned potential PET-MAD-S v1.6.0 (97 atoms): 452 s on 8 vCPUs (Intel Xeon).", "PBEsol single points that steer the search in the DFT code, 3 runs (97 atoms): 10 to 21 s each on one H100.", "search for sites and paths on the learned potential PET-OMAD-S v1.0.0, corrected to the DFT points so far, 3 runs (97 atoms): 98 to 323 s each on 8 vCPUs (AMD EPYC, Intel Xeon).", "PBEsol points that settle a minimum, and its search for lower states, in the DFT code, 2 runs (97 atoms): 58 to 66 s each on one H100.", "PBEsol points that settle a saddle, and its search for lower states, in the DFT code (97 atoms): 64 s on one H100.", "PBEsol single point of a clean slab, with the search for lower states, in the DFT code (96 atoms): 1,041 s on 16 vCPUs (AMD EPYC).", "PBEsol states of a free atom in the DFT code (1 atoms): 13 s on 8 vCPUs (AMD EPYC).", "r²SCAN+rVV10 single point of a clean slab, with the search for lower states, in the DFT code (96 atoms): 1,230 s on 16 vCPUs (AMD EPYC 9755).", "r²SCAN+rVV10 states of a free atom in the DFT code (1 atoms): 31 s on 8 vCPUs (AMD EPYC).", "r²SCAN+rVV10 points that settle a minimum, and its search for lower states, in the DFT code (97 atoms): 61 s on one H100.", "r²SCAN+rVV10 points that settle a saddle, and its search for lower states, in the DFT code (97 atoms): 84 s on one H100.", "RPBE relaxation of a bulk metal in the DFT code (1 atoms): 12 s on 8 vCPUs (AMD EPYC).", "RPBE relaxation of a clean slab, 2 runs (96 atoms): 258 to 980 s each on 16 vCPUs (AMD EPYC 9755).", "RPBE single point of a clean slab, with the search for lower states, in the DFT code (96 atoms): 571 s on 16 vCPUs (AMD EPYC).", "RPBE states of a free atom in the DFT code (1 atoms): 13 s on 8 vCPUs (AMD EPYC).", "RPBE points that settle a minimum, and its search for lower states, in the DFT code (97 atoms): 50 s on one H100.", "RPBE points that settle a saddle, and its search for lower states, in the DFT code (97 atoms): 67 s on one H100."]}